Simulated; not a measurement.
{"formula": "Ca2PdCu4Ge3", "space_group": "P-4m2", "property": "optical response and colour of a metal", "method": {"name": "r²SCAN", "program": "dft", "known_error": "In our tests on 21 metals, its reflectance near 633 nm missed the measured one by 4 percentage points in the median, but by 19 to 28 in copper, TiN and AuAl₂, and in an earlier test by 38 in VN."}, "notes": ["The spectrum is that of independent particles, without local fields or spin–orbit coupling. The free electrons' damping isn't calculated, but taken as 0.1 eV. The transitions between bands are smeared by 0.1 eV, and their lifetimes, which would smooth peaks and dips, are left out.", "A reflectance is a flat surface's at normal incidence, and the colour is that of its mirror reflection in daylight. They and ε are means over polarisations. The film is free-standing and has that mean ε, and the sunlight is AM1.5G. The sphere is far smaller than the wavelength, and a value for a range is a mean over photon energy.", "r²SCAN puts the filled d bands of Cu too high, so any transitions from them begin too low, in a true metal by some tenths of an eV.", "The lowest plasmon is taken as the first energy at which ε₁ rises through zero with an ε₂ under 2, or under 5 if that zero is sharp. The strongest peak of energy loss can lie far higher. Over 8 eV ε₁ often grazes zero, so the plasmon can be many eV wide, and another zero could have counted. Its energy hasn't been tested against measurement."], "values": {"unscreened_plasma_energy_of_free_electrons_eV": 4.86, "least_unscreened_plasma_energy_over_polarisations_eV": 2.7, "polarisation_of_plasmon_and_onset": "across c", "lowest_plasmon_eV": 13.84, "interband_onset_eV": null, "reflectance_percent": {"450 nm": 47, "550 nm": 57, "633 nm": 65, "650 nm": 65}, "permittivity_at_633_nm": {"ε1": -9.6, "ε2": 13}, "interband_ε2": {"0.5 eV": 85, "0.75 eV": 44, "1 eV": 30, "1.25 eV": 21, "1.5 eV": 18, "2 eV": 12, "3 eV": 7.9, "5 eV": 6.2}, "plasmonic_quality_−ε1/ε2_at_633_nm": 0.74, "colour_CIELAB": {"L*": 80, "a*": 5, "b*": 10, "C*": 11}, "sunlight_absorbed_by_an_opaque_piece_percent": 35, "daylight_through_a_10_nm_film_percent": 39, "width_of_hyperbolic_range_eV": 0.0, "absorption_of_a_small_sphere_in_water_um2_per_um3": {"400 to 700 nm": 27, "700 to 1350 nm": 5.6}, "mean_interband_ε2_from_800_to_2500_nm": 35}, "structure": {"cell": {"a": 4.094, "c": 10.236}, "sites": [["Ca", "2g", 0, 0.5, 0.2532], ["Pd", "1a", 0, 0, 0], ["Cu", "1c", 0.5, 0.5, 0.5], ["Cu", "1d", 0, 0, 0.5], ["Cu", "2g", 0, 0.5, 0.8603], ["Ge", "1b", 0.5, 0.5, 0], ["Ge", "2g", 0, 0.5, 0.6293]], "relaxed_in": "r²SCAN", "starting_structure": "a calculated one from the Alexandria database"}, "ground_state": {"method": "r²SCAN", "program": "dft", "energy_above_hull_meV_per_atom": 73, "magnetic_order": "none"}, "notes_on_the_results": {"notes": ["The free electrons' plasma energy is 4.86 eV (5.6 across c and 2.7 along c). The plasmon is given for light polarised across c, where the crystal conducts best. That polarisation's ε₁ first rises through zero at 2.65 eV, but with an ε₂ of 9.1 that is too damped to count as a plasmon. The lowest zero that is sharp, or has little loss, is the plasmon at 13.84 eV.", "For light polarised across c, the ε₂ of the transitions between bands is already over 1 at 0.3 eV, the lowest energy that is looked at, so no onset is given. A clear window, in which it stays under 1 just above the plasmon, is looked for only where the plasmon lies under 5 eV.", "At 633 nm, depending on the polarisation, it reflects 62% across c and 72% along c, a contrast of 10 points.", "The absorption of a small sphere of it in water has no strong, clear peak between 0.5 and 5 eV, but rises to 74 μm² per μm³ by 5 eV. The sphere's plasmon needs ε₁ near −3.5 and a small ε₂.", "From 3.15 eV to 4.16 eV, ε₁ is negative for one polarisation and positive for another, and that is the widest of several such stretches. But to count as hyperbolic it has to be larger in size than ε₂ in both, and no such range is 0.05 eV wide. Within that stretch it comes nearest at 3.28 eV, where ε is −1.2 + 7.8i across c and 0.93 + 6.3i along c."]}, "run_times": {"this_property": ["r²SCAN single point with independent-particle optics (10 atoms, 384 k-points, 192-point k-mesh for the optics, 148 bands, k·p interpolation between the k-points): 2.1 min on 4 vCPUs (Intel Xeon)."]}}